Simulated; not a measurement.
{"formula": "YAg2", "space_group": "I4/mmm", "property": "relaxed structure and ground state", "method": {"name": "SCAN", "program": "VASP 6.6.1", "in_general": "The crystal is relaxed with density functional theory in VASP, a plane-wave PAW code, using SCAN, a meta-GGA functional, with spin. DFT starts from a learned potential's guess (PET-MAD or PET-OMat) where that lies near the starting structure, and from the starting structure too where the guess goes far. A few collinear magnetic orders are tried wherever a moment survives, and the relaxation keeps the starting symmetry unless such an order lowers it. All this is at 0 K, for perfectly ordered crystals, without zero-point energy, spin–orbit coupling, a Hubbard U or long-range dispersion forces. VASP gives the energies, forces and stresses, and our own optimiser moves the atoms and the cell, with the stress corrected for the finite cutoff."}, "values": {"volume_Å3_per_atom": 20.94, "density_g_per_cm3": 8.05, "formation_energy_eV_per_atom": -0.374, "band_gap_eV": 0.0, "magnetic_order": "none"}, "structure": {"cell": {"a": 3.701, "c": 9.176}, "sites": [["Y", "2a", 0, 0, 0], ["Ag", "4e", 0, 0, 0.3299]], "relaxed_in": "SCAN", "starting_structure": "a calculated one from the Materials Project", "before_relaxation": {"space_group": "I4/mmm", "cell": {"a": 3.72, "c": 9.217}, "sites": [["Y", "2a", 0, 0, 0], ["Ag", "4e", 0, 0, 0.3293]]}}, "notes_on_the_results": {"notes": ["Relaxed YAg₂: space group I4/mmm, 3 atoms in the primitive cell, 20.94 Å³ per atom, 8.05 g/cm³", "Neighbours: Y has 10 Ag (2 at 3.03 and 8 at 3.05 Å). Ag has 5 Ag (4 at 3.00 and 1 at 3.12 Å) and 5 Y (1 at 3.03 and 4 at 3.05 Å). The shortest Y–Y distance is 3.70 Å.", "Formation energy: −0.374 eV per atom, from hcp Y (space group P6_3/mmc, ferromagnetic in SCAN, unlike the real metal) and fcc Ag (space group Fm-3m).", "Magnetism: no moments. No lower state came from starting with parallel spins.", "Band gap (SCAN): none, so it is a metal. The density of states at the Fermi level, averaged over about 0.1 eV, is 0.36 per eV per atom."]}, "run_times": {"this_calculation": ["VASP, SCAN single point, 3 runs (3 atoms, light settings): from 51 s (400 k-points) to 90 s (400 k-points, spin-polarised) on 4 vCPUs (AMD EPYC), summing to 3.7 min.", "The learned potential PET-OMat, finite-difference Hessian to precondition DFT's relaxation, 2 runs (3 atoms): 8 to 11 s each on 4 vCPUs.", "VASP, SCAN relaxation (3 atoms, 288 k-points, 3 steps): 3.2 min on 4 vCPUs (AMD EPYC).", "VASP, SCAN relaxation (3 atoms, 1,600 k-points, 3 steps): 3.0 min on 16 vCPUs (Intel Xeon).", "VASP, SCAN single point with band energies (3 atoms, 864 k-points, bands at 153 k-points): 4.5 min on 4 vCPUs (AMD EPYC).", "Together these used 95 vCPU-minutes."]}}